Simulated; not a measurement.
{"property": "capture of carriers at a defect's level", "host": "4H-SiC", "formula": "SiC", "space_group": "P6_3mc", "defect": "P on a site of Si next to an interstitial N", "symbol": "P_Si–N_i", "level": "(+1/0)", "lies_on": "the quasi-cubic site of Si", "method": "Every value is calculated by DFT, and not measured, in our plane-wave PAW DFT code. Each is under its method's name: the screened hybrid HSE06; DD-r²SCAN, which is r²SCAN with a share of 1/ε∞ = 0.151 of unscreened exact exchange; the middle-range hybrid HISS; or plain r²SCAN, whose gap is too narrow. The cell has 160 sites, on r²SCAN's lattice, with a shifted 2×2×2 k-mesh and smooth cutoffs centred on 480 eV (HSE06 and HISS) and 510 eV (DD-r²SCAN and r²SCAN). Each charge's start came from a search of many sites, shapes and spins in r²SCAN and HSE06, on an earlier build. HSE06 relaxed those starts. To find two states that a downhill path joins, one charge's structure is then given the other charge and relaxed. Each method relaxed both states at those spins, and followed each along the line through the minima, with closed shells kept unpolarised. Lower electronic states were searched for at both minima's structures, and not at the other points. The points take a looser SCF tolerance than the default, which moved a test's energy by under 0.2 meV. Where the carrier leaves its orbital on the defect, the difference of the two curves is extended as a straight line. Levels have Kumagai and Oba's correction (Phys. Rev. B 89, 195205), and count from that method's own band edges. The ions beyond the cell are added, as a second vibration that a point charge displaces, to the relaxation energies, Huang–Rhys factors, light, barriers and cross-sections. Cross-sections follow Alkauskas, Yan and Van de Walle (Phys. Rev. B 90, 075202), on each method's anharmonic curves. All take HSE06's electron–phonon coupling with the bands within 26 meV of the edge, uncorrected for the cell's charge, and a point charge's Sommerfeld factor at HSE06's harmonic mean mass. That analysis is by our own code. There is no spin–orbit coupling, dispersion term, vibrational entropy or narrowing of the gap by vibrations.", "lab_check": {"result": "This kind missed most of the marks that were set before it was compared with measurements. Only its levels passed. The figures are HSE06's, mostly for Si, Ge and GaN, and no gate oxide or silicon nitride was checked.", "levels": "Passed in HSE06 and DD-r²SCAN, and missed in the other two. 55 of 57 were found, and missed by 0.13 eV on average (10% of the gap), and by up to 0.67. DD-r²SCAN's missed by 0.13, HISS's by 0.18 and r²SCAN's by 0.28. Differences within a host missed by 0.14 eV, which is 90% of their mean size, though those over 0.2 eV had the right sign in 93% of pairs. The only three in oxides (Ga₂O₃ and ZnO) were all about 0.4 eV too shallow (34 to 71% of their depth). HSE06's gaps of GaN and AlN are 8% too narrow, and the other hybrids' 5 to 16% too wide. Oxides' gaps may be further off.", "relaxation_energies": "Missed. 20 were too large by 0.17 eV on average (53% of the measured mean), as an offset and not a factor, and the other hybrids' were larger still. In GaN about 0.07 eV of that comes from how the measured ones are defined. Changes within a host were good to 28%, and those over 0.1 eV had the right sign in 96% of pairs. Ten phonon energies were 37% too low, largely as they leave out the ions beyond the cell.", "light": "Missed. All 16 energies were too low, by 0.45 eV on average (17%; DD-r²SCAN's missed by 12% and HISS's by 11%) and by up to 1.3 in ZnO, though changes over 0.2 eV within a host all had the right sign. Ten widths in GaN were within 11% on average, but their order was unreliable.", "cross_sections": "Missed badly. 30 of 44 got a value. The 16 that release under three times their relaxation energy were off by a median factor of 10, and by up to 10⁵. The other 14 were off by a median factor of about 6,000, and by up to 10¹⁰ or more, nearly all too low, as were all 7 at attractive centres.", "barriers": "Missed. The cross-sections' own had a value for only 11, which missed by 0.02 eV on average, or as much as their size. Of the 16 classical barriers on the curves, 8 were under 0.1 eV, and the rest were 0.12 to 2.3 eV. So a high barrier or a small cross-section here doesn't show that the real capture is slow."}, "known_error": "A random sample, of 69 levels of 25 defects, was repeated in HSE06 in a cell about twice as large, at one k-point. In gaps over 2 eV the levels moved by 0.3% of the gap on average, the relaxation energies by 1.5% of their mean and the barriers by 5% of theirs. In narrower gaps those were 1.3%, 7% and 27%, the last mostly in a few cases. Cross-sections typically moved under twofold, but at worst by over 10⁵ (in Ge). By the later, fuller set of those repeats, about one in nine distances between the minima, and one in seven Huang–Rhys factors, moved by 10% or more. Searching 26 crossings in all coordinates changed their barriers by about 20% of their mean, and lowered 5 by over 0.1 eV. In a small cell, VASP's HSE06 repeated 172 sums of the two relaxation energies to 0.3% of their mean in the wider gaps, and to 0.5% in the narrower. In one more it ended in another electronic state, and was 55% higher. A barrier that rests on an extended curve is rough. Searching 61 defects again, with three times the random moves, found a lower state at 7 of their 183 stable charges (4%).", "definitions": "Q is the mass-weighted distance along the straight line from the higher charge's minimum (x = 0) to the lower's (x = 1). A charge's relaxation energy is its energy at the other's structure above its own minimum. Its phonon energy is from the cell's curvature along Q about that minimum, and its Huang–Rhys factor counts the phonons in its relaxation. A barrier on the curves is the least classical energy at which the two states meet, with the carrier at its band's edge. Tunnelling or a crossing off the line can make a real activation energy far lower, and a repulsive centre's field adds to it. Marcus's is (released − λ)²/4λ, for the mean relaxation energy λ, where the two are within twofold. A capture is inverted if it releases more than the final charge's relaxation energy. Light's energies are vertical ones, between the level and that band's edge. They're given where they lie in the gap and both charges keep the carrier on the defect, and don't show that it glows. A width is at half height, for a Gaussian. It takes one vibration along the line for all those in the cell, and so is narrower than they would give wherever soft and stiff ones both take part. A cross-section is for direct capture by many phonons alone, into one final structure, and is the coefficient over √(3kT/m), with the density-of-states mass. It leaves out capture through excited or hydrogen-like states, other vibrations, Auger capture and light, so a real one can be far larger. The carrier is taken to be in its band, though many oxides trap holes by themselves. A host's atom between the sites, with an empty site beside it, has sometimes just swung aside by about 1 Å, with its bonds whole. A small v is a vacancy.", "notes_with_values_in_HSE06_unless_they_name_another_method": ["Some of these results are doubtful; see the notes after them."], "band_gap_eV": {"HSE06": 3.14, "DD-r²SCAN": 3.5, "HISS": 3.68, "r²SCAN": 2.61}, "level_above_valence_band_eV": {"HSE06": 1.71, "DD-r²SCAN": 1.94, "HISS": 2.11, "r²SCAN": 1.38}, "distance_between_the_minima_u½Å": {"HSE06": 1.75, "DD-r²SCAN": 1.76, "HISS": 1.69, "r²SCAN": 1.77}, "longest_move_of_an_atom_Å": {"HSE06": 0.32, "DD-r²SCAN": 0.32, "HISS": 0.31, "r²SCAN": 0.32}, "part_of_each_relaxation_energy_from_ions_beyond_the_cell_eV": 0.09, "states": [{"charge": 1, "net_spin_μB": 1, "structure_in_HSE06": "One N lies 0.75 Å from a 4-fold site of C, with 1 C at 1.36 Å and 2 Si at 1.70 to 1.72 Å. One P lies on a 4-fold site of Si, with 4 C at 1.73 to 1.82 Å. Those two atoms are 2.61 Å apart. Of the host's other atoms, these have drawn apart: Si–C from 1.90 to 2.51 Å and C–Si from 1.88 to 2.52 Å.", "relaxation_energy_eV": {"HSE06": 0.87, "DD-r²SCAN": 0.93, "HISS": 0.95, "r²SCAN": 0.86}, "phonon_energy_meV": {"HSE06": 47, "DD-r²SCAN": 48, "HISS": 50, "r²SCAN": 46}, "Huang_Rhys_factor": {"HSE06": 18.0, "DD-r²SCAN": 18.0, "HISS": 18.0, "r²SCAN": 17.0}}, {"charge": 0, "net_spin_μB": 0, "structure_in_HSE06": "One N lies 0.78 Å from a 4-fold site of C, with 1 C at 1.41 Å and 2 Si at 1.67 to 1.68 Å. One P lies on a 4-fold site of Si, with 4 C at 1.70 to 1.84 Å. Those two atoms are 2.60 Å apart. Of the host's other atoms, these have drawn apart: C–Si from 1.88 to 2.75 Å.", "relaxation_energy_eV": {"HSE06": 0.62, "DD-r²SCAN": 0.63, "HISS": 0.65, "r²SCAN": 0.58}, "phonon_energy_meV": {"HSE06": 50, "DD-r²SCAN": 50, "HISS": 52, "r²SCAN": 49}, "Huang_Rhys_factor": {"HSE06": 11.0, "DD-r²SCAN": 11.0, "HISS": 12.0, "r²SCAN": 11.0}}], "electron_capture": {"reaction": "P_Si–N_i(+1) + e⁻ → P_Si–N_i(0)", "centre": "attractive", "energy_released_eV": {"HSE06": 1.43, "DD-r²SCAN": 1.56, "HISS": 1.57, "r²SCAN": 1.22}, "barrier_on_the_curves_eV": {"HSE06": "not found, as the level stops moving", "DD-r²SCAN": "not found, as the level stops moving", "HISS": "not found, as the level stops moving", "r²SCAN": "not found, as the level stops moving"}, "Marcus's_barrier_eV": {"HSE06": 0.16, "DD-r²SCAN": 0.2, "HISS": 0.18, "r²SCAN": 0.09}, "emitted_light_eV": {"HSE06": 0.81, "DD-r²SCAN": 0.94, "HISS": 0.92, "r²SCAN": 0.64}, "its_width_at_0_K_eV": {"HSE06": 0.33, "DD-r²SCAN": 0.33, "HISS": 0.34, "r²SCAN": 0.31}, "absorbed_light_that_frees_the_carrier_eV": {"HSE06": 2.3, "DD-r²SCAN": 2.49, "HISS": 2.52, "r²SCAN": 2.08}, "no_cross_section": "The curves give none."}, "hole_capture": {"reaction": "P_Si–N_i(0) + h⁺ → P_Si–N_i(+1)", "centre": "neutral", "energy_released_eV": {"HSE06": 1.71, "DD-r²SCAN": 1.94, "HISS": 2.11, "r²SCAN": 1.38}, "barrier_rests_on_an_extended_curve_in": "HSE06, DD-r²SCAN, HISS and r²SCAN", "Marcus's_barrier_eV": {"HSE06": 0.32, "DD-r²SCAN": 0.43, "HISS": 0.54, "r²SCAN": 0.15}, "emitted_light_eV": {"HSE06": 0.84, "DD-r²SCAN": 1.01, "HISS": 1.16, "r²SCAN": 0.52}, "its_width_at_0_K_eV": {"HSE06": 0.51, "DD-r²SCAN": 0.53, "HISS": 0.56}, "absorbed_light_that_frees_the_carrier_eV": {"HSE06": 2.33, "DD-r²SCAN": 2.57, "HISS": 2.76, "r²SCAN": 1.97}, "direct_multiphonon_cross_section_at_300_K_cm²": {"HSE06": 4.7e-17, "DD-r²SCAN": 1e-17, "HISS": 2.3e-18, "r²SCAN": 8e-16}, "its_range_among_the_hybrids_in_decades": 1.3, "in_HSE06": {"coupling_eV_per_u½Å": 0.026, "coupling_taken_at": "P_Si–N_i(+1)", "Sommerfeld_factor_at_300_K": 1.0, "coefficient_at_300_K_cm³_per_s": 4.3e-10, "cross_section_cm²": {"150 K": 3.7e-17, "450 K": 7.5e-17}, "its_activation_energy_near_300_K_eV": 0.02}}, "agreement_between_methods": {"the_level_lies": {"in the gap's upper half": "HSE06, DD-r²SCAN, HISS and r²SCAN"}, "the_electron's_capture_is": {"inverted": "HSE06, DD-r²SCAN, HISS and r²SCAN"}, "the_hole's_capture_is": {"inverted": "HSE06, DD-r²SCAN, HISS and r²SCAN"}, "range_of_λ_among_the_hybrids_as_percent_of_its_mean": 7}, "atoms_in_HSE06": {"orbital_that_takes_the_carrier": "By Löwdin's projections at x = 0.5 and one k-point, which can make like atoms differ, it has 60% on C1 (mostly p) and 7% on N1 (mostly p), and 4% on the half of the atoms that is furthest from the defect.", "bonds_and_near_distances_that_change_most_Å_from_+1_to_0": ["Si1–C1 2.509 → 2.134", "Si1–C5 1.841 → 1.905", "Si2–N1 1.724 → 1.668", "C1–N1 1.357 → 1.408", "C1–P1 1.733 → 1.701", "Si3–C6 1.855 → 1.826"], "columns": "atom | place at x = 0, in Å from the defect's middle | move to x = 1, in Å | moments at x = 0 and 1, in μB | Bader charges likewise", "nearest_atoms": ["N1 | 0.81 0.83 -0.60 | 0.04 0.08 0.07 | 0.11 0.00 | -2.00 -2.03", "P1 | -0.81 -0.83 0.60 | 0.07 -0.01 -0.06 | 0.06 0.00 | 2.69 2.66", "C1 | 0.78 -0.28 0.19 | 0.00 -0.15 -0.28 | 0.49 0.00 | -0.99 -1.49", "Si1 | 0.85 0.38 -2.23 | 0.00 -0.06 0.14 | 0.04 0.00 | 2.95 2.96", "Si2 | 0.85 2.24 0.40 | 0.00 0.03 0.05 | 0.03 0.00 | 2.96 2.97", "C2 | -0.75 -2.48 -0.10 | -0.01 -0.04 0.01 | 0.03 0.00 | -2.63 -2.66", "C3 | -0.75 -0.71 2.39 | 0.01 0.01 -0.04 | 0.03 0.00 | -2.64 -2.65", "C4 | -2.15 0.18 -0.10 | 0.01 -0.01 -0.01 | 0.00 0.00 | -2.57 -2.57", "C5 | 0.85 2.13 -2.79 | 0.00 -0.04 0.01 | 0.01 0.00 | -2.87 -2.86", "C6 | 2.41 -2.51 -0.14 | 0.02 -0.04 0.01 | 0.02 0.00 | -2.87 -2.88", "Si3 | 3.95 -3.35 0.49 | 0.01 -0.01 0.00 | 0.01 0.00 | 2.88 2.89"]}, "curves_in_HSE06": {"columns": "x | Q in u½Å | the cell's energy in eV above its own minimum, of P_Si–N_i(+1) | of P_Si–N_i(0). Brackets mark a point that the curve leaves out, as one charge's electrons are changing their state there or before it, and a dash one that wasn't obtained.", "points": ["-1.56 | -2.72 | 2.600 | (3.244)", "-1.19 | -2.07 | 1.421 | (2.131)", "-0.83 | -1.44 | 0.637 | 1.396", "-0.43 | -0.75 | 0.157 | 0.893", "0.00 | 0.00 | 0.000 | 0.529", "0.25 | 0.44 | 0.048 | 0.345", "0.50 | 0.87 | 0.190 | 0.178", "0.75 | 1.31 | 0.432 | 0.051", "1.00 | 1.75 | 0.782 | 0.000", "1.43 | 2.49 | (1.617) | 0.202", "1.72 | 3.00 | (2.316) | 0.632", "2.03 | 3.54 | – | 1.430", "2.34 | 4.08 | – | 2.634"]}, "host_crystal": {"primitive_cell_Å": ["3.0779 0.0000 0.0000", "-1.5390 2.6655 0.0000", "0.0000 0.0000 10.0772"], "supercell_matrix": [[0, 4, 0], [2, -1, -1], [-5, -2, 0]], "nearest_image_Å": 12.3, "means_over_directions_in_r²SCAN": {"optical_permittivity": 6.64, "static_permittivity": 10.0, "mean_longitudinal_optical_phonon_meV": 121}, "masses_of_one_band_and_valley_in_HSE06": {"electron": {"density_of_states": 0.35, "harmonic_mean": 0.34}, "hole": {"density_of_states": 1.6, "harmonic_mean": 0.68}}}, "notes_on_the_results": {"notes_with_values_in_HSE06_unless_they_name_another_method": ["This P_Si–N_i(0) lies 0.19 eV above the lowest that was found at that charge, which lies on the hexagonal site of Si. The level between the two charges' lowest states, which needs a change of site, is at 1.52 eV from the valence band's edge.", "In HSE06, DD-r²SCAN, HISS and r²SCAN the level stops moving along the line before it reaches the conduction band. An excited state, which an extended curve may follow, or other motions could still take it there, so this doesn't show that electrons are captured slowly."]}, "run_times": ["HSE06 relaxation and search for lower electronic states in our DFT code, 4 runs (161 atoms): 24 to 33 s each on one H100.", "HSE06 in our DFT code: both charges' relaxations, the points of both curves, and the searches for lower electronic states (161 atoms): 233 s on one H100.", "HSE06 relaxation of the perfect supercell, and band edges in the primitive cell, in our DFT code (160 atoms): 14 s on one H200.", "HSE06 electron–phonon couplings with the band edges in our DFT code (161 atoms): 145 s on one H100.", "DD-r²SCAN in our DFT code: both charges' relaxations, the points of both curves, and the searches for lower electronic states (161 atoms): 240 s on one H100.", "DD-r²SCAN relaxation of the perfect supercell, and band edges in the primitive cell, in our DFT code (160 atoms): 15 s on one H200.", "HISS in our DFT code: both charges' relaxations, the points of both curves, and the searches for lower electronic states (161 atoms): 285 s on one H100.", "HISS relaxation of the perfect supercell, and band edges in the primitive cell, in our DFT code (160 atoms): 38 s on one H200.", "r²SCAN in our DFT code: both charges' relaxations, the points of both curves, and the searches for lower electronic states (161 atoms): 1,272 s on 32 vCPUs (Intel Xeon 6975P-C).", "r²SCAN relaxation of the perfect supercell, and band edges in the primitive cell, in our DFT code (160 atoms): 17 s on 32 vCPUs (AMD EPYC)."]}